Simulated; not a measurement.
{"material": "amorphous Zn₇₂Al₂₈ oxide", "nominal_atomic_percent": {"Al": 13.08, "O": 53.27, "Zn": 33.64}, "how_its_cells_were_made": "The learned potential PET-MAD-S 1.6 cooled 6 melts of about 100 atoms (starting temperature 3000 to 3400 K) at 67 to 74 K/ps, with its pressure corrected to DFT's, to 45% of their starting temperature, and then to 300 K in a few ps. VASP, in r²SCAN+rVV10 without spin, then relaxed each glass's atoms and volume at 0 K. Springs kept the hot anions from pairing. So fast a quench leaves more disorder than a real glass has, and the composition may really crystallise or unmix.", "cell": "Number 5 of 6. One cell's values scatter about the glass's.", "atoms_in_the_cell": {"Al": 14, "O": 55, "Zn": 34}, "structure": {"method": "A learned potential's quench, last relaxed in r²SCAN+rVV10 by our DFT code.", "cubic_cell_side_angstrom": 10.723, "positions_angstrom": {"Al": [[2.86, 7.47, 0.33], [2.12, 4.73, 6.91], [9.4, 4.09, 9.81], [8.53, 0.72, 7.59], [8.14, 3.18, 2.0], [6.84, 2.32, 9.89], [10.5, 6.1, 8.27], [5.99, 6.0, 9.47], [4.03, 4.58, 0.29], [1.98, 7.69, 3.26], [10.33, 9.19, 8.23], [7.9, 5.72, 1.43], [7.81, 8.07, 7.96], [6.86, 7.81, 5.0]], "O": [[8.83, 4.4, 0.75], [5.79, 10.06, 0.76], [1.96, 3.63, 8.29], [7.34, 1.15, 6.35], [4.61, 10.15, 8.0], [1.06, 9.51, 7.29], [2.91, 9.23, 3.33], [4.2, 2.39, 6.94], [1.2, 6.2, 7.3], [2.02, 0.59, 5.03], [2.21, 0.77, 9.61], [3.0, 6.31, 3.64], [6.64, 6.34, 0.41], [4.3, 7.79, 1.34], [10.6, 5.68, 10.0], [8.99, 7.05, 1.8], [2.79, 5.79, 10.63], [9.31, 3.74, 5.03], [7.55, 4.67, 2.82], [8.87, 9.74, 7.41], [6.6, 8.37, 6.64], [10.35, 9.81, 9.84], [4.59, 4.67, 1.9], [4.86, 7.35, 9.31], [9.7, 4.57, 7.95], [1.46, 7.57, 1.57], [7.04, 9.09, 3.78], [9.6, 2.38, 2.56], [2.38, 8.83, 10.09], [5.14, 4.47, 9.63], [7.75, 0.9, 9.18], [0.81, 7.82, 4.55], [1.25, 3.85, 2.46], [7.79, 3.58, 9.16], [3.84, 0.88, 2.1], [7.14, 2.29, 0.88], [10.69, 2.91, 10.17], [3.51, 8.24, 6.18], [0.83, 0.54, 1.72], [6.84, 4.18, 5.88], [5.04, 0.27, 4.91], [10.2, 1.45, 7.32], [8.56, 10.32, 1.56], [5.21, 1.67, 9.68], [3.75, 5.23, 6.58], [3.96, 3.18, 4.29], [5.74, 6.67, 4.34], [7.25, 6.33, 8.3], [6.97, 1.69, 3.46], [1.33, 3.7, 5.68], [8.47, 7.06, 5.06], [3.0, 3.19, 0.05], [9.72, 10.33, 4.54], [7.27, 8.91, 9.47], [9.62, 7.57, 8.12]], "Zn": [[7.71, 2.61, 5.05], [3.93, 3.02, 8.75], [0.05, 3.67, 3.85], [2.75, 9.95, 8.53], [0.33, 0.12, 5.88], [0.5, 2.49, 1.29], [4.3, 9.65, 1.99], [0.92, 1.91, 8.79], [8.2, 8.64, 2.35], [9.75, 8.41, 4.72], [4.95, 1.76, 3.5], [2.75, 2.29, 5.56], [2.15, 0.39, 3.08], [7.68, 4.62, 7.52], [1.2, 10.19, 0.14], [1.52, 4.39, 10.1], [7.05, 0.02, 4.71], [5.85, 10.48, 9.46], [1.61, 7.83, 6.33], [3.54, 9.84, 5.12], [4.88, 6.41, 2.62], [9.84, 0.45, 2.79], [3.0, 4.35, 3.03], [4.96, 3.91, 5.85], [8.55, 10.13, 10.35], [4.86, 8.21, 7.62], [10.64, 6.75, 0.88], [5.27, 0.81, 6.79], [7.97, 5.27, 4.6], [5.91, 8.18, 0.11], [6.86, 0.59, 1.74], [4.04, 6.58, 5.27], [3.62, 1.39, 0.23], [10.35, 3.3, 6.61]]}}, "density": {"method": "The volume that VASP's r²SCAN+rVV10 gave after the learned potential's quench.", "known_error": "It was 4% from the measured density (root mean square) in 45 oxide glasses and dense films.", "g_per_cm3": 4.69}, "thermal_conductivity": {"method": "Calculated by the harmonic theory of Allen and Feldman, in r²SCAN+rVV10 without spin, by our plane-wave PAW DFT code. That relaxed the cell's atoms again at its volume, to 0.003 eV/Å, and found its force constants by perturbation theory, at 500 eV and Γ. They were interpolated to 4×4×4 wavevectors, with the long-ranged forces of the Born charges. A mode's diffusivity sums its couplings to the others by the heat flux, and we gave that sum's delta function a Gaussian's standard deviation of 1.1 meV, which is four spacings of the lower half of the modes. The modes have Bose–Einstein statistics, and the structure is frozen at every temperature. Anharmonicity, the long free paths of sound waves, any electrons' heat and a film's interfaces are left out.", "known_error": "It usually reads low, and it failed its check on films. For about 55 bulk oxide glasses at room temperature, it gave a median 0.8 of the measured value, and 0.65 to 1.1 for eight in ten. About a quarter of those were measured as diffusivities, which we multiplied by our own heat capacities. For 19 oxide and nitride films the median was 0.8 too, but that range was 0.5 to 1.6, and it predicted the changes between one laboratory's films no better than assuming none. In–Zn and In–Ga–Zn oxides read 0.45 to 0.75, and no oxide of Hf or Zr could be checked. Other temperatures are nearly unchecked, and the cold values can be much lower still, as Si₃N₄'s was at 100 K.", "at_300_k_w_per_m_k": 0.793, "along_x_y_and_z_at_300_k_w_per_m_k": [0.763, 0.846, 0.77], "by_temperature_w_per_m_k": {"100 K": 0.458, "150 K": 0.594, "200 K": 0.686, "250 K": 0.749, "300 K": 0.793, "400 K": 0.847, "500 K": 0.878, "600 K": 0.896}}, "dielectric_response": {"method": "Perturbation theory in r²SCAN+rVV10 by our DFT code, on a shifted 2×2×2 mesh, with the ions' part from the harmonic modes at Γ. One soft mode can dominate that part in a cell.", "known_error": "These weren't themselves checked against measurements. In 356 oxide cells both constants were a median 2% above those of a method in VASP, whose static constant erred by about 25% against measured oxides. That one was 1.6 to 1.8 times too high for five of nine films with much La or Zr, and only 0.4 to 0.6 of the four highest measured constants, those of Nb₂O₅, SrTa₂O₆, LaLuO₃ and a bismuth borate.", "electronic_dielectric_constant": 3.56, "static_dielectric_constant": 12.6, "mean_born_charges_e": {"Al": 2.71, "O": -1.95, "Zn": 2.03}}, "run_times": ["r²SCAN+rVV10 relaxation, perturbation theory with a field and Allen–Feldman sums in our DFT code (103 atoms): 502 s on 16 vCPUs (AMD EPYC)."]}